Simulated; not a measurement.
{"formula": "Co4Rh3Ir2", "space_group": "C2/m", "property": "Mössbauer parameters", "of": {"nucleus": "193Ir"}, "method": {"name": "r²SCAN", "program": "dft", "known_error": "These runs use the DFT code's usual PAW data, as the ground state did."}, "notes": ["The hyperfine field rests on the calculated magnetic order, leaves out its orbital and dipolar parts, which can be as large, and isn't given as a value. It has hardly been tested at this nucleus, and may be several times off.", "Spin–orbit coupling is left out, which can move the gradients at and beside Ir. In our tests it moved some heavy elements' by next to nothing, and Bi's in Bi₂Se₃ by over half.", "The gradients are those of the magnetic state, whose order, uneven filling of the orbitals or slight distortion can give a site a gradient or an asymmetry that the structure's symmetry forbids.", "The remaining notes are on the crystal's structure and ground state.", "r²SCAN puts the magnetic metals Cr, Fe and Co too low in energy beside many of their compounds, so one that has been made can seem unstable, most of all where that element is among its competing phases.", "The magnetic orders were compared without spin–orbit coupling, which is strong on Rh, and can change which is lowest.", "r²SCAN can give a metal moments that are too large, or that the real one lacks, and can choose the wrong order."], "structure": {"cell": {"a": 13.717, "b": 2.663, "c": 7.003, "beta": 115.71}, "sites": [["Co", "4i", 0.1864, 0, 0.3417], ["Co", "4i", 0.4801, 0, 0.6657], ["Rh", "2a", 0, 0, 0], ["Rh", "4i", 0.142, 0, 0.653], ["Ir", "4i", 0.3319, 0, 0.992]], "relaxed_in": "r²SCAN", "starting_structure": "a calculated one from the Alexandria database"}, "values": {"sites": {"Ir": {"isomer_shift_mm_per_s": 0.73, "quadrupole_splitting_mm_per_s": 0.74, "Vzz_1e21_V_per_m2": 4.78, "asymmetry": 0.19, "Vzz_axis": "at 39° to its shortest bond (to Co)", "contact_hyperfine_field_T": null}}}, "ground_state": {"method": "r²SCAN", "program": "dft", "energy_above_hull_meV_per_atom": 43, "magnetic_order": "antiferromagnetic"}, "notes_on_the_results": {"notes": ["The parameters are for atoms at rest. Velocities are for the γ ray of 73 keV. The splitting has the sign of eQVzz, for the ground level's tabulated quadrupole moment Q of +751 mb (Stone, IAEA, INDC(NDS)-0833, 2021).", "At Ir, a coarser mesh of k-points changes the quadrupole splitting by 0.05 mm/s.", "At Ir the calculation gives a contact hyperfine field of size 10.6 T.", "By Löwdin's projections in the DFT code, Ir's d orbitals hold 7.93 electrons, and dxy + dx²−y² − (dxz + dyz)/2 − dz² is −0.12, with z along the axis of Vzz. These counts move charge from anions to cations, so they compare only between sites with like neighbours, and to about 0.03 electron. A positive imbalance makes Vzz more positive, but uneven p orbitals, which aren't counted, often outweigh it.", "The isomer shift is against Ir metal, from the density at the nucleus by a straight line that is fitted to the measured shifts of 7 sites. So few sites make the known error itself unsure, and five of them are complex ions, which we calculated in salts of our own choice."]}, "run_times": {"this_property": ["r²SCAN single point with electric field gradients (18 atoms, 900 k-points, spin-polarised): 6.0 min on 16 vCPUs (Intel Xeon).", "r²SCAN single point with electric field gradients on a coarser k-mesh as a check, 3 runs (18 atoms, 441 k-points, spin-polarised): 3.7 to 6.0 min each on 16 vCPUs (Intel Xeon), summing to 14 min.", "r²SCAN search for the lowest filling of the orbitals with electric field gradients on a coarser k-mesh as a check (18 atoms, 441 k-points, spin-polarised): 35 min on 16 vCPUs (Intel Xeon).", "r²SCAN single point (18 atoms, 480 k-points, spin-polarised): 97 s on 16 vCPUs (AMD EPYC).", "Together these used 15 vCPU-hours."]}}